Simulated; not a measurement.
{"formula": "Na2Fe(PO4)F", "space_group": "Pbcn", "property": "Bader charges", "method": {"name": "r²SCAN+U (U = 2.5 eV on Fe), with Bader's analysis of the density", "program": "our DFT code", "known_error": "In our tests on over 100 crystals, our DFT code's and VASP's mean charges of an element differed by 0.01 e in the median, and by about 0.3 e at most, in perchlorates, where our DFT code's match a calculation with all the electrons."}, "notes": ["A Bader charge is not an oxidation state: in a salt it's usually smaller, and in an alloy it also counts how the atoms share the space.", "Our own script averages the atoms' charges, and gives any maximum of the density on a bond between two like atoms of a non-metal or metalloid to those atoms.", "The remaining notes are on the crystal's structure and ground state.", "In our tests on oxides, the gap in r²SCAN with a U missed measured ones by 0.5 eV on average, and was about as often too wide as too narrow.", "r²SCAN+U can choose the wrong magnetic order, or give one to a crystal that really has none."], "caution": "The crystal's structure or ground state is in some doubt; see the notes after the results.", "structure": {"cell": {"a": 5.166, "b": 13.868, "c": 11.82}, "sites": [["Na", "8d", 0.2353, 0.2439, 0.1721], ["Na", "8d", 0.2372, 0.3753, 0.9153], ["Fe", "8d", 0.2309, 0.4904, 0.6742], ["P", "8d", 0.2008, 0.1198, 0.9132], ["O", "8d", 0.0986, 0.1061, 0.6014], ["O", "8d", 0.1651, 0.4644, 0.3498], ["O", "8d", 0.218, 0.2832, 0.3644], ["O", "8d", 0.2338, 0.3856, 0.5401], ["F", "4c", 0, 0.1036, 0.25], ["F", "4c", 0, 0.6226, 0.25]], "relaxed_in": "r²SCAN+U (U = 2.5 eV on Fe)", "starting_structure": "a calculated one from the Materials Project"}, "values": {"mean_charges_e": {"Na": 0.89, "Fe": 1.53, "P": 3.87, "O": -1.59, "F": -0.84}, "mean_basin_volumes_Å3": {"Na": 8.2, "Fe": 10.0, "P": 2.8, "O": 16.1, "F": 12.1}}, "ground_state": {"method": "r²SCAN+U", "program": "our DFT code", "energy_above_hull_meV_per_atom": 0, "magnetic_order": "ferromagnetic", "kind_of_order_is_decided_in_this_method": false}, "notes_on_the_results": {"notes": ["The remaining notes are on the crystal's structure and ground state.", "The magnetic order is undecided, since the lowest states are too close to rank with confidence."]}, "run_times": {"this_property": ["Our DFT code, r²SCAN+U single point with Bader charges (72 atoms, 60 k-points, spin-polarised): 4.3 min on 16 vCPUs (Intel Xeon)."]}}